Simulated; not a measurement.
{"formula": "Tl2U3S8", "space_group": "C2/m", "property": "Bader charges", "method": {"name": "r²SCAN+rVV10, with Bader's analysis of the density", "program": "our DFT code", "known_error": "In our tests on over 100 crystals, our DFT code's and VASP's mean charges of an element differed by 0.01 e in the median, and by about 0.3 e at most, in perchlorates, where our DFT code's match a calculation with all the electrons."}, "notes": ["Sites are numbered by element in the order of the structure's list, and are given only where an element's atoms differ by 0.05 e or more.", "A Bader charge is not an oxidation state: in a salt it's usually smaller, and in an alloy it also counts how the atoms share the space.", "Our own script averages the atoms' charges, and gives any maximum of the density on a bond between two like atoms of a non-metal or metalloid to those atoms.", "Electrons between the atoms, as in an electride, count as an atom's unless the density has a maximum there.", "The values leave out spin–orbit coupling.", "The remaining notes are on the crystal's structure and ground state.", "A partly filled 5f shell has several states in r²SCAN, and a calculation can end in one that is up to 0.1 eV per atom above the lowest, with another gap and another ranking of the magnetic orders.", "The ground state's moments on uranium are the spins alone, without the orbital moments that spin–orbit coupling brings. The real moments on uranium, and their order, may be quite different, or they may vanish.", "r²SCAN puts the filled 5f levels of uranium too high and the empty ones too low, which can close a gap, and then makes its magnetic order unreliable.", "r²SCAN+rVV10 can give a metal moments that are too large, or that the real one lacks, and can choose the wrong order."], "caution": "The crystal's structure or ground state is in some doubt; see the notes after the results.", "structure": {"cell": {"a": 14.722, "b": 8.079, "c": 6.908, "beta": 109.14}, "sites": [["Tl", "4i", 0.2728, 0, 0.8424], ["U", "2a", 0, 0, 0], ["U", "4h", 0, 0.2591, 0.5], ["S", "4i", 0.0994, 0, 0.4013], ["S", "4i", 0.3907, 0, 0.5383], ["S", "8j", 0.1004, 0.2243, 0.8934]], "relaxed_in": "r²SCAN+rVV10", "starting_structure": "a calculated one from the Open Quantum Materials Database"}, "values": {"mean_charges_e": {"Tl": 0.69, "U": 2.16, "S": -0.98}, "charges_of_unlike_sites_e": {"S1": -1.03, "S2": -0.97, "S3": -0.96}, "mean_basin_volumes_Å3": {"Tl": 32.3, "U": 19.1, "S": 32.2}}, "ground_state": {"method": "r²SCAN+rVV10", "program": "our DFT code", "energy_above_hull_meV_per_atom": 69, "magnetic_order": "ferrimagnetic", "kind_of_order_is_decided_in_this_method": false}, "notes_on_the_results": {"notes": ["The basins leave out 2% of the cell, where the density is under 0.001 electrons per bohr³.", "The remaining notes are on the crystal's structure and ground state.", "The magnetic order is undecided, since the lowest states are too close to rank with confidence.", "The ground state's bands, in r²SCAN+rVV10, touch or overlap only slightly, and that functional can close a real gap.", "Spin–orbit coupling takes the ground state's density of states at the Fermi level from 0.09 to 0.14 per eV per atom."]}, "run_times": {"this_property": ["Our DFT code, r²SCAN+rVV10 single point with Bader charges (13 atoms, 216 k-points, spin-polarised): 68 s on 16 vCPUs (AMD EPYC)."]}}